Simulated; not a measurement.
{"formula": "La4IrSi3", "space_group": "Pmm2", "property": "electric field gradients and quadrupole couplings", "method": {"name": "r²SCAN", "program": "dft", "known_error": "These runs use the DFT code's usual PAW data, as the ground state did."}, "notes": ["The gradients are for atoms at rest. Vzz is the tensor's principal value of largest size. A coupling is the size of eQVzz/h, for the isotope's tabulated quadrupole moment Q (Stone, IAEA, INDC(NDS)-0833, 2021). A site's number counts its element's sites in the structure's order.", "Spin–orbit coupling is left out, which can move the gradients at and beside Ir. In our tests it moved some heavy elements' by next to nothing, and Bi's in Bi₂Se₃ by over half.", "The gradients are those of the magnetic state, whose order, uneven filling of the orbitals or slight distortion can give a site a gradient or an asymmetry that the structure's symmetry forbids. Where it makes a site's atoms differ, the largest is given. An NQR line leaves out the hyperfine field of that order, which would split it.", "The remaining notes are on the crystal's structure and ground state.", "r²SCAN can give a metal moments that are too large, or that the real one lacks, and can choose the wrong order."], "caution": "Some of these results are doubtful; see the notes after them.", "structure": {"cell": {"a": 4.038, "b": 4.484, "c": 11.328}, "sites": [["La", "1a", 0, 0, 0], ["La", "1b", 0, 0.5, 0.4957], ["La", "1c", 0.5, 0, 0.7085], ["La", "1d", 0.5, 0.5, 0.2198], ["Ir", "1a", 0, 0, 0.2834], ["Si", "1b", 0, 0.5, 0.7886], ["Si", "1c", 0.5, 0, 0.4109], ["Si", "1d", 0.5, 0.5, 0.9172]], "relaxed_in": "r²SCAN", "starting_structure": "a calculated one from the Alexandria database"}, "values": {"sites": {"La1": {"Vzz_1e21_V_per_m2": -5.09, "asymmetry": 0.46, "isotope": "139La", "quadrupole_coupling_size_MHz": 25.4, "highest_NQR_line_MHz": 5.31}, "La2": {"Vzz_1e21_V_per_m2": 7.03, "asymmetry": 0.01, "isotope": "139La", "quadrupole_coupling_size_MHz": 35.0, "highest_NQR_line_MHz": 7.5}, "La3": {"Vzz_1e21_V_per_m2": -2.75, "asymmetry": 0.53, "isotope": "139La", "quadrupole_coupling_size_MHz": 13.7, "highest_NQR_line_MHz": 2.85}, "La4": {"Vzz_1e21_V_per_m2": -15.0, "asymmetry": 0.37, "isotope": "139La", "quadrupole_coupling_size_MHz": 74.8, "highest_NQR_line_MHz": 15.8}, "Ir": {"Vzz_1e21_V_per_m2": 20.7, "asymmetry": 0.04, "Vzz_axis": "along b", "isotope": "191Ir", "quadrupole_coupling_size_MHz": 409, "highest_NQR_line_MHz": 204}, "Si1": {"Vzz_1e21_V_per_m2": -3.29, "asymmetry": 0.74}, "Si2": {"Vzz_1e21_V_per_m2": -1.18, "asymmetry": 0.06}, "Si3": {"Vzz_1e21_V_per_m2": -3.01, "asymmetry": 0.94}}}, "ground_state": {"method": "r²SCAN", "program": "dft", "energy_above_hull_meV_per_atom": 72, "magnetic_order": "ferromagnetic", "kind_of_order_is_decided_in_this_method": false}, "notes_on_the_results": {"notes": ["By Löwdin's projections in the DFT code, Ir's d orbitals hold 8.07 electrons, and dxy + dx²−y² − (dxz + dyz)/2 − dz² is −0.14, with z along the axis of Vzz. These counts move charge from anions to cations, so they compare only between sites with like neighbours, and to about 0.03 electron. A positive imbalance makes Vzz more positive, but uneven p orbitals, which aren't counted, often outweigh it.", "The gradient at Ir is less sure than the known error says.", "At La1, La2, La3, La4, Si1, Si2 and Si3, a coarser mesh of k-points may change the gradient by up to a quarter, or by 0.04 × 10²¹ V/m² where it is small.", "Where the asymmetry is near 1, Vzz's sign and axis say little.", "The remaining notes are on the crystal's structure and ground state.", "The magnetic order is undecided, since the lowest states are too close to rank with confidence."]}, "run_times": {"this_property": ["r²SCAN single point with electric field gradients (8 atoms, 1,820 k-points, spin-polarised): 5.0 min on 16 vCPUs (Intel Xeon).", "r²SCAN single point with electric field gradients on a coarser k-mesh as a check (8 atoms, 880 k-points, spin-polarised): 5.2 min on 4 vCPUs (Intel Xeon).", "r²SCAN single point (8 atoms, 504 k-points, spin-polarised): 56 s on 16 vCPUs (AMD EPYC).", "Together these used 1.9 vCPU-hours."]}}